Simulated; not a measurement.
{"property": "binding of a point defect to a dislocation", "host": "BN", "host_structure": "zinc-blende", "dislocation": "perfect screw dislocation", "burgers_vector": "1/2⟨110⟩, 2.55 Å long", "line": "⟨110⟩", "form": "another bonding, which relaxed from the start 'shuffle set, in the middle of a six-membered ring' (rings as seen along the line)", "defect": "Si in place of B", "series": ["Substitutes for B, and its vacancy, at the perfect screw dislocation (glide set) in c-BN, by defect", "Si in place of B at the dislocations of c-BN, by dislocation"], "definition": "The defect's energy in the perfect crystal less that at its best place found at the core, each over the same cell without it, so that a positive value means attraction. The defect is defined by the atoms added and removed, and may take any shape. The main value has the Fermi level at the middle of each method's own gap, and on each side the charge that HSE06 makes stable there, among those found. The cores' own bands keep their filling.", "cell": "A periodic cell of 576 atoms, 10.2 Å long along the line, has two straight dislocations of opposite sign. Each lies 13 Å from the nearest other, and the cell was strained to cancel its mean stress, except along the line. They were begun undissociated, and the cell is too small for widely split partials. One dislocation takes the defect.", "method": "Plane-wave PAW DFT in our DFT code, at 0 K, with no vibrations or spin–orbit coupling. Every run has a cutoff of 330 eV (the middle of its fade, and below the program's default for many elements) and Gaussian smearing of 0.01 eV. r²SCAN relaxed the structures, at its own lattice. The values in HSE06 and a dielectric-dependent r²SCAN hybrid (22.4% exact exchange, which is 1/ε∞ in r²SCAN) are single points on those. Each supercell's energy follows our DFT code's search for lower electronic states, magnetic ones included. The reference is a perfect supercell of 576 atoms with the same length along the line. Forces are under 0.02 eV/Å, at the k-point (¼, ¼, ¼). Charged cells have Kumagai and Oba's correction, with r²SCAN's static permittivity (a mean of 6.9), and the two cells are aligned by the potential at the atoms farthest from the cores. A charge counts only where our own test finds its carriers bound to the defect, and not spread through the cell or along a core. A carrier that only a hybrid's own relaxation would trap is missed.", "search": "At the core the learned potential PET-MAD made 53 relaxations, from unlike sites and from random leaps. At each charge of the main search another learned potential relaxed 27 starts. DFT relaxed 16 structures: the lowest of those and some sites picked for their strain or bonding, and at other charges its own lowest and some with a bond opened. The perfect crystal was searched likewise, with 3 in DFT.", "known_errors": "This kind of calculation missed its small check against measurements. In Si, r²SCAN binds neutral O 44% and neutral B 90% more strongly than measured, and neutral Au 53% more weakly, though measurements average over sites. A weaker check of sites, mostly against images of nitride alloys, passed with 9 of 10: in eight cases in GaN, AlN and diamond (four from one experiment) r²SCAN puts the solute on the observed side of the core, as its size alone would, and in GaN it picks the dislocation that gathers more Al, but not the one that gathers more Mg. Binding energies in other hosts, and the charge levels, are unchecked. In 15 repeats, a cell with 1.8 times the atoms changed r²SCAN's binding by 0.025 eV (3%) on average, and by up to 0.08 eV (20%) for a charged dopant in GaAs. In 5, a longer line changed it by 0.016 eV (1%) on average. In 29 random cases, two searches from different seeds, one twice as wide and neither with exchanges of atoms, gave main values within 0.05 eV in 25. For a vacancy and an interstitial in SiC they differed by 0.6 and 0.7 eV (19 and 66%). In 6 cases the energy at some charge differed by over 0.1 eV, so the other charges and the levels are less sure. On 67 bindings in 14 semiconductors, r²SCAN in VASP differed by 0.024 eV (2%) on average, and at most by 0.18 eV (43%), for Cu in InP. That leaves out five in which VASP ended in another spin state, and those in which it gave no value. In 58 tests of r²SCAN, PBEsol and RPBE on small cells, these settings gave forces within 0.5% of those at 600 eV with the default cores.", "charge": {"at_the_core": 1, "in_the_perfect_crystal": 1}, "binding_energy_eV": {"r²SCAN": 1.0, "HSE06": 1.01, "dielectric-dependent r²SCAN hybrid": 1.02}, "agreement": "All find attraction. They span 0.02 eV, or 2% of their mean size.", "by_charge": {"+1": {"r²SCAN at the core": "4 N at 1.64–1.73 Å, 0.0 μB", "r²SCAN in the perfect crystal": "4 N at 1.68 Å, 0.0 μB", "binding_eV": {"r²SCAN": 1.0, "HSE06": 1.01}}, "0": {"r²SCAN at the core": "4 N at 1.63–1.75 Å, 1.0 μB", "r²SCAN in the perfect crystal": "leaves electrons in a band"}, "−1": {"r²SCAN at the core": "4 N at 1.62–1.78 Å, 0.0 μB", "r²SCAN in the perfect crystal": "leaves electrons in a band"}, "−3": {"r²SCAN at the core": "changes the other dislocation's bonds, probably by passing carriers to it", "r²SCAN in the perfect crystal": "not calculated"}}, "charge_levels": {"about": "Transitions between the charges that count, in eV above the perfect crystal's valence edge, so with no shallow, hydrogen-like ones. HSE06 has only the charges that r²SCAN makes stable in or near its gap, at the core or in the crystal. The core's are given only within the window in which the clean core stays neutral, as judged by the clean array's bands and by opening or forming a bond to trap two carriers, with like trials of one.", "r²SCAN": {"crystal's_gap": 5.0, "in_the_perfect_crystal": "none found", "window": [1.66, 3.68], "at_the_core": {"+1/0": 2.97, "0/−1": 3.08}, "binding_eV_with_the_Fermi_level_at_the_window's_ends": [1.0, 2.31]}, "HSE06": {"crystal's_gap": 5.79, "in_the_perfect_crystal": "none found", "window": [1.71, 4.51], "at_the_core": {"+1/−1": 3.6}, "binding_eV_with_the_Fermi_level_at_the_window's_ends": [1.01, 2.83]}}, "by_place": {"about": "r²SCAN's binding at each unlike place that it relaxed, with the charge +1 there and in the perfect crystal.", "columns": ["x from the core's middle (Å)", "y", "the clean site's volume (% over the crystal's)", "nearest atoms", "binding (eV)"], "rows": [[1.9, 0.2, 1.1, "4 N at 1.64–1.73 Å", 1.0], [1.0, 2.3, 4.6, "4 N at 1.64–1.76 Å", 0.6], [2.7, -1.9, 0.5, "4 N at 1.68–1.69 Å", 0.53], [6.4, -6.0, 0.3, "4 N at 1.68 Å", 0.1, "between the dislocations"], [-2.6, 0.3, -1.1, "4 N at 1.66–1.73 Å", -0.13], [-0.6, 0.3, 11.2, "3 N at 1.55–1.67 Å", -1.44]]}, "structures_in_r²SCAN": {"about": "Of the main states. Atoms are given in Å from the guest, with z along the line, and at the core y normal to {111}. The crystal's nearest neighbours are 1.56 Å apart. A Löwdin charge depends on its basis, and suits only a comparison of the two places.", "clean_core": {"period_ang": 2.55, "in_5.11_ang_of_line": {"rings_of_3_4_5_or_7_atoms": {}, "atoms_without_their_four_usual_neighbours": {"B bonded to 3 N": 2, "N bonded to 3 B": 2}}, "shortest_and_longest_bonds_ang": {"B–N": [1.35, 1.72]}, "least_and_greatest_bond_angle_deg": [99, 122]}, "at_the_core": {"ang_from_the_core's_middle": 1.9, "clean_site's_Voronoi_volume_percent_over_the_crystal's": 1.1, "clean_site's_neighbours": {"N": 4}, "electron's_potential_energy_at_the_clean_site_over_the_far_atoms'_eV": 0.36, "nearest_atoms": "4 N at 1.64–1.73 Å", "ang_off_its_site": 0.04, "host_atoms_that_moved_over_0.3_bonds": 0, "Lowdin_charge_e": 1.63, "moment_added_to_the_cell_muB": 0.0, "charge_correction_eV": 0.16, "atoms": ["Si 0.00 0.00 0.00", "N -1.47 -0.66 -0.30", "N 0.87 -0.56 1.32", "N -0.09 1.67 0.41", "N 0.84 -0.59 -1.39", "B -0.88 2.17 -0.74", "B 0.83 -2.14 1.07", "B -2.54 0.17 -0.22", "B 2.27 -0.01 -1.25", "B 1.43 2.14 0.33", "B 0.02 -0.05 -2.60", "B 0.02 -0.01 2.62", "B -1.45 -2.14 -0.49", "B 2.28 0.01 1.35", "N -0.06 1.55 -2.18", "N -1.32 -0.59 2.30", "B 0.82 -2.15 -1.52"]}, "in_the_perfect_crystal": {"nearest_atoms": "4 N at 1.68 Å", "ang_off_its_site": 0.0, "host_atoms_that_moved_over_0.3_bonds": 0, "Lowdin_charge_e": 1.62, "moment_added_to_the_cell_muB": 0.0, "charge_correction_eV": 0.17, "atoms": ["Si 0.00 0.00 0.00", "N 0.79 -0.56 -1.37", "N 0.79 -0.56 1.37", "N -1.58 -0.56 0.00", "N 0.00 1.68 0.00", "B 0.00 0.00 2.60", "B 0.00 0.00 -2.60", "B -2.26 0.00 -1.31", "B -2.26 0.00 1.31", "B -0.75 2.13 -1.31", "B -0.75 2.13 1.31", "B -1.50 -2.13 0.00", "B 0.75 -2.13 -1.30", "B 0.75 -2.13 1.30", "B 1.51 2.13 0.00", "B 2.26 0.00 -1.30", "B 2.26 0.00 1.30"]}}, "run_times": ["r²SCAN relaxation of the host alone in the dipole's cell, with a search for lower electronic states, in our DFT code (576 atoms): 15 s on one H100.", "a search of a defect's sites and shapes, with the learned potential PET-MAD, 2 runs (576 atoms): 228 to 483 s each on 16 vCPUs (AMD EPYC, Intel Xeon).", "r²SCAN relaxation of the defect in the dipole's cell, with a search for lower electronic states, in our DFT code, 16 runs (576 atoms): 14 to 32 s each on one H100.", "relaxations with a learned potential, and not DFT, 7 runs (576 atoms): 6 to 11 s each on one shared H100.", "r²SCAN relaxation of the host after the guest has left, in the dipole's cell, with a search for lower electronic states, in our DFT code, 2 runs (576 atoms): 17 to 23 s each on one H100.", "HSE06 single point of the defect in the dipole's cell, with a search for lower electronic states, in our DFT code, 3 runs (576 atoms): 23 to 24 s each on one H100.", "HSE06 single point of the host alone in the dipole's cell, with a search for lower electronic states, in our DFT code (576 atoms): 22 s on one H100.", "r²SCAN relaxation of carriers that the clean core traps, in the dipole's cell, with a search for lower electronic states, in our DFT code, 8 runs (576 atoms): 23 to 86 s each on one H100.", "HSE06 single point of carriers that the clean core traps, in the dipole's cell, with a search for lower electronic states, in our DFT code (576 atoms): 24 s on one H100.", "dielectric-dependent r²SCAN hybrid single point of the defect in the dipole's cell, with a search for lower electronic states, in our DFT code (576 atoms): 35 s on one H100.", "dielectric-dependent r²SCAN hybrid single point of the host alone in the dipole's cell, with a search for lower electronic states, in our DFT code (576 atoms): 36 s on one H100.", "r²SCAN relaxation of the host alone in the perfect supercell, with a search for lower electronic states, in our DFT code (576 atoms): 13 s on one H100.", "r²SCAN relaxation of the defect in the perfect supercell, with a search for lower electronic states, in our DFT code, 3 runs (576 atoms): 15 to 33 s each on one H100.", "HSE06 single point of the defect in the perfect supercell, with a search for lower electronic states, in our DFT code (576 atoms): 25 s on one H100.", "HSE06 single point of the host alone in the perfect supercell, with a search for lower electronic states, in our DFT code (576 atoms): 31 s on one H100.", "dielectric-dependent r²SCAN hybrid single point of the defect in the perfect supercell, with a search for lower electronic states, in our DFT code (576 atoms): 29 s on one H100.", "dielectric-dependent r²SCAN hybrid single point of the host alone in the perfect supercell, with a search for lower electronic states, in our DFT code (576 atoms): 41 s on one H100."]}